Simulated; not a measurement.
{"formula": "SrCaMgZn", "space_group": "P4mm", "property": "relaxed structure and formation energy", "method": {"name": "r²SCAN", "program": "dft", "known_error": "On alloys and other crystals with few anions or none in our tests, it missed measured formation enthalpies by 0.05 eV per atom and volumes by 1.5% on average. Its competing phases and elements may have used any of our builds. Put on one zero, their energies agreed within 0.13 meV per atom in nine of ten, but about one magnetic run in fifty ended in another state."}, "notes": ["A learned potential took the relaxation's first steps, and DFT finished it. No distortion of lower symmetry was looked for, except any that an order of spins or orbitals brings, so the crystal may be unstable against one.", "The hull is built from a list of measured and predicted phases of these elements, in the same method. Most of those were relaxed by a learned potential and then loosely by DFT, which in a few left the potential's cell as it was.", "The states at the Fermi level are averaged over about 0.1 eV.", "Our list of phases has no other structure of this formula, so none was compared."], "values": {"formation_energy_eV_per_atom": -0.124, "energy_above_hull_meV_per_atom": 44, "cohesive_energy_eV_per_atom": 1.89, "band_gap_eV": 0.0, "states_at_fermi_level_per_eV_per_atom": 0.76, "unenhanced_sommerfeld_coefficient_mJ_per_K2_per_mol_of_atoms": 1.79, "density_g_per_cm3": 2.99, "volume_Å3_per_atom": 30.19, "magnetic_order": "none", "dimensions_of_bonding": 3, "is_polar": true, "nearest_neighbours_Å": {"Ca–Zn": 3.17, "Sr–Zn": 3.39, "Ca–Mg": 3.43}, "neighbours": {"Sr": "4 Zn at 3.39 Å, 1 Ca at 3.63 Å, 4 Mg at 3.64 Å and 4 Sr at 3.85 Å", "Ca": "4 Zn at 3.17 Å, 4 Mg at 3.43 Å and 1 Sr at 3.63 Å", "Mg": "4 Ca at 3.43 Å and 4 Sr at 3.64 Å", "Zn": "4 Ca at 3.17 Å and 4 Sr at 3.39 Å"}, "shortest_distances_of_other_pairs_Å": {"Mg–Zn": 3.71, "Ca–Ca": 3.85, "Mg–Mg": 3.85, "Zn–Zn": 3.85}, "lowest_mixture_of_other_formulas": [{"formula": "CaMg2", "space_group": "P6_3/mmc", "share_of_atoms": 0.375, "formation_energy_eV_per_atom": -0.131, "structure_is_from": "the Materials Project"}, {"formula": "CaZn2", "space_group": "Imma", "share_of_atoms": 0.375, "formation_energy_eV_per_atom": -0.318, "structure_is_from": "the Materials Project"}, {"formula": "Sr", "share_of_atoms": 0.25}], "energy_above_that_mixture_meV_per_atom": 44}, "structure": {"cell": {"a": 3.852, "c": 8.141}, "sites": [["Sr", "1a", 0, 0, 0], ["Ca", "1a", 0, 0, 0.4464], ["Mg", "1b", 0.5, 0.5, 0.7025], ["Zn", "1b", 0.5, 0.5, 0.247]], "relaxed_in": "r²SCAN", "before_relaxation": {"source": "a calculated one from the Alexandria database", "space_group": "P4mm", "cell": {"a": 3.808, "c": 8.366}, "sites": [["Sr", "1a", 0, 0, 0], ["Ca", "1a", 0, 0, 0.4493], ["Mg", "1b", 0.5, 0.5, 0.7091], ["Zn", "1b", 0.5, 0.5, 0.2426]]}}, "notes_on_the_results": {"notes": ["The formation energy is relative to fcc Sr (ferromagnetic in r²SCAN, unlike the real metal; the moments lower that metal by about 8 meV per Sr atom), fcc Ca, hcp Mg and hcp Zn.", "No moments survive from a start with parallel spins."]}, "run_times": {"relaxation_and_ground_state": ["The learned potential PET-MAD, first guess at the structure, which DFT may not use (4 atoms): 10 s on 4 vCPUs (AMD EPYC).", "r²SCAN single point, 3 runs (4 atoms): from 6 s (294 k-points, light settings) to 13 s (294 k-points, spin-polarised, light settings) on 4 vCPUs (AMD EPYC), summing to 29 s.", "r²SCAN relaxation (4 atoms, 294 k-points, 6 steps): 15 s on 4 vCPUs (AMD EPYC).", "r²SCAN relaxation (4 atoms, 1,728 k-points, 6 steps): 19 s on 16 vCPUs (AMD EPYC).", "r²SCAN single point with band energies (4 atoms, 384 k-points, bands at 186 k-points): 15 s on 4 vCPUs (AMD EPYC).", "Together these used 9.7 vCPU-minutes."]}}